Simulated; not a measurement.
{"material": "amorphous SiO₂/largely crystalline HfO₂ with an oxide layer of 50% Ca and 50% Sc", "family": "dipole layers between amorphous silica and largely crystalline hafnia", "design": {"dopant": "Sc", "codopant": "Ca", "share": 50}, "added_cations_1e14_per_cm2": {"Ca": 3.63, "Sc": 3.63}, "method": "Learned potentials made this structure. NEP89 quenched the two films, and PET-MAD relaxed them, and then, with every mass set to 25 u, melted the middle of the stack at 5000 K, held it at 3200 K for 4.5 ps, cooled it to 1400 K in 9 ps and then to 100 K, and relaxed it. r²SCAN at 500 eV (PAW, Γ point, dipole correction) then relaxed it for up to 12 steps, towards 0.12 eV/Å. Atoms tagged 0 stayed where the potentials put them, and those tagged 2 moved as one body. The undoped stacks' and crystalline oxides' values were calculated beforehand in the DFT code, with the same PAW files. A threshold shift is the vacuum step of a blank, which is the same stack with a layer of HfO₂, less this stack's.", "check_against_measurements": "This method missed its check: for six elements, differences between mean shifts were 0.32 V off, where 0.25 was allowed and predicting no change gives 0.44. That supports a large change's direction, and not its size. The other quantities are unchecked. No measured shift was compared for Ca. Measured with Sc alone, in other stacks: −0.05 V for a whole film of its oxide, with fixed charge taken out (Adachi et al., ECS Transactions 11(4), 157, 2007).", "limits": "There is no silicon channel, gate metal or fixed charge, and the layer was put at the interface by hand. The potentials have no explicit long-range electrostatics. PET-MAD's energies favour large dipoles more than r²SCAN's do, so it probably exaggerates differences between layers. The slab's free faces can set its gap. The melt's height is fixed by an assumed volume for each oxide, which the added thickness mostly repeats.", "note": "This is one small glass. Its step scatters from glass to glass by 0.6 to 1.2 V, depending on the layer, so only the mean of many is a prediction. A state's shares are as the DFT code divides it among the atoms, and another division would give other shares.", "zero_of_the_shifts": "The blank only adds HfO₂ to HfO₂, which should shift nothing, yet its vacuum step lies 0.26 ± 0.05 V from that of the stack with no layer, for an unknown cause. So the zero of these shifts is unsure by about that much, and those from the blank were mostly more negative than the measured ones.", "threshold_shift_of_all_cells_V": {"mean": -0.496, "standard_error": 0.076, "cells": 128, "mean_from_the_stack_with_no_layer": -0.231}, "r2SCAN": {"vacuum_step_hafnia_less_silica_eV": -1.342, "slab_gap_eV": 4.32, "highest_filled_state_shares": {"O": 0.95, "Si": 0.0, "Hf": 0.04, "Ca": 0.0, "Sc": 0.0}, "lowest_empty_state_shares": {"O": 0.4, "Si": 0.0, "Hf": 0.59, "Ca": 0.0, "Sc": 0.01}, "threshold_shift_V": -0.009, "largest_force_left_eV_per_angstrom": 0.115, "dopants": {"Ca": {"effective_coordination_number": 4.67, "oxygen_bond_angstrom": 2.341, "share_of_its_oxygens_on_Si": 0.41, "share_of_its_oxygens_on_Hf": 0.59}, "Sc": {"effective_coordination_number": 4.4, "oxygen_bond_angstrom": 2.037, "share_of_its_oxygens_on_Si": 0.61, "share_of_its_oxygens_on_Hf": 0.39}}, "Si_O_Si_bridges": 43, "oxygens_on_one_Si": 11, "O_O_bonds": 0}, "structure_from_the_learned_potentials": {"cell_angstrom": [10.5, 10.5, 28.0], "elements": "O O O O Si O O Si O Si O Si O O O O O Si Si O O Si Si Si O Si O O O Si O O O Si Si O O O Si O Si O O Si O Si O O Si O O O O O Si O O O O O O Si O Si Si O O O Si O O Si O O Hf O O O O O Hf O Hf Hf O O O Hf Hf O Hf Hf O O Hf Hf O O O O O O O O O Hf O O Hf Hf O O O O O O O Hf O O O Hf Hf Hf O Hf Hf O O O Hf O O O Hf O O O Hf O Hf O Hf O Ca O Ca O Sc O O O O Ca Sc Sc O Ca O O O Sc", "tags": "111010101100111010101010011111110101000001110000000000011001110011110001112212122212112122222111111122121221212212112121112111222212211221112122111111111111111111", "positions_angstrom": [[2.648, 5.26, 11.323], [8.836, 6.11, 9.333], [2.93, 5.181, 14.625], [5.884, 2.443, 5.36], [4.582, 1.573, 13.501], [0.564, 1.267, 5.275], [8.353, 9.998, 11.397], [8.22, 1.629, 8.16], [9.532, 4.082, 10.594], [3.956, 5.423, 10.333], [4.979, 0.571, 7.125], [3.121, 4.092, 7.543], [9.288, 7.569, 11.434], [1.227, 6.839, 9.651], [7.75, 5.518, 11.794], [8.508, 2.124, 5.12], [7.816, 8.425, 9.413], [9.2, 8.319, 5.737], [1.213, 8.32, 8.891], [8.0, 7.351, 5.131], [5.527, 0.894, 9.733], [5.835, 0.018, 8.378], [8.993, 8.863, 10.469], [1.862, 1.843, 8.637], [3.276, 1.653, 5.491], [4.084, 8.056, 8.822], [8.493, 1.91, 9.703], [3.48, 4.83, 8.935], [8.763, 0.9, 14.095], [9.141, 5.689, 10.929], [10.029, 1.818, 11.908], [0.135, 5.743, 11.899], [7.012, 6.582, 7.408], [10.212, 0.944, 13.281], [3.934, 6.487, 6.03], [2.731, 8.884, 9.195], [9.583, 1.3, 7.357], [5.411, 6.386, 5.335], [4.66, 1.943, 6.31], [0.157, 7.94, 5.088], [6.974, 6.236, 5.807], [6.196, 1.517, 13.57], [3.046, 1.51, 9.678], [9.793, 2.515, 10.469], [1.915, 0.639, 7.546], [9.534, 1.0, 5.753], [1.792, 3.168, 7.675], [2.84, 7.321, 5.17], [8.152, 7.243, 8.368], [7.395, 0.229, 7.972], [2.162, 9.77, 5.285], [4.149, 7.168, 7.471], [7.429, 4.682, 5.489], [3.195, 5.057, 6.255], [1.643, 8.293, 5.668], [4.113, 1.892, 11.953], [4.212, 7.041, 10.124], [9.048, 9.944, 5.486], [7.467, 2.858, 7.402], [6.359, 9.319, 14.417], [5.245, 4.841, 11.101], [4.175, 0.868, 10.662], [4.41, 3.12, 7.399], [1.981, 0.748, 5.9], [6.191, 5.585, 12.239], [0.586, 2.087, 9.592], [5.352, 9.017, 8.668], [3.978, 2.783, 14.374], [7.337, 3.072, 5.794], [9.196, 7.953, 7.34], [1.437, 8.235, 7.265], [1.458, 6.408, 11.217], [8.979, 7.24, 14.678], [0.767, 8.715, 19.255], [2.259, 0.599, 22.484], [0.506, 6.998, 22.908], [2.436, 0.41, 17.086], [2.262, 9.846, 20.9], [4.919, 6.339, 16.13], [5.76, 9.853, 20.896], [9.258, 0.6, 22.482], [5.759, 7.326, 21.097], [9.36, 9.353, 18.678], [5.759, 0.603, 22.481], [7.764, 0.663, 18.539], [0.076, 9.852, 13.192], [5.759, 2.076, 21.091], [4.71, 9.564, 15.525], [7.51, 8.44, 21.38], [7.51, 4.557, 22.853], [5.759, 5.852, 22.485], [0.511, 3.185, 21.382], [4.01, 4.557, 22.857], [1.452, 6.06, 17.249], [8.665, 5.473, 18.774], [2.738, 6.855, 15.653], [3.992, 3.109, 19.234], [5.978, 8.798, 17.149], [10.498, 0.608, 18.549], [2.469, 3.312, 17.098], [0.509, 4.555, 22.853], [9.26, 7.321, 21.087], [3.986, 5.563, 18.599], [7.512, 7.0, 22.907], [7.428, 8.714, 19.323], [7.51, 3.19, 21.379], [2.259, 7.318, 21.094], [7.593, 3.498, 19.174], [4.008, 8.438, 21.384], [9.289, 2.139, 18.548], [7.51, 9.808, 22.855], [0.508, 9.805, 22.851], [3.332, 8.378, 17.011], [2.259, 2.068, 21.092], [0.306, 3.6, 19.138], [5.441, 3.404, 16.906], [4.007, 6.998, 22.912], [5.628, 4.228, 18.733], [9.26, 2.071, 21.093], [9.79, 9.093, 16.737], [4.13, 0.483, 18.988], [2.082, 4.582, 18.486], [4.009, 3.189, 21.382], [3.821, 1.851, 17.495], [6.69, 5.983, 18.482], [2.522, 9.606, 18.651], [2.259, 5.849, 22.486], [5.759, 4.604, 20.898], [4.008, 1.748, 22.908], [4.011, 9.807, 22.857], [10.017, 7.062, 16.397], [7.508, 1.75, 22.906], [9.257, 9.849, 20.897], [10.441, 9.112, 9.584], [6.057, 10.146, 18.715], [9.26, 4.598, 20.896], [0.509, 1.747, 22.911], [9.109, 5.226, 16.95], [5.046, 7.196, 17.974], [4.144, 8.458, 19.313], [9.259, 5.851, 22.479], [9.382, 7.239, 18.418], [0.51, 8.435, 21.379], [2.261, 4.597, 20.901], [2.025, 3.478, 13.408], [3.926, 0.241, 14.129], [0.339, 0.655, 16.13], [6.073, 4.941, 13.747], [3.919, 8.25, 12.365], [1.907, 7.64, 12.158], [9.206, 2.224, 16.677], [4.12, 9.901, 11.335], [3.755, 8.111, 14.377], [6.752, 7.101, 14.653], [10.414, 7.914, 13.292], [4.716, 4.469, 15.16], [0.996, 7.483, 15.004], [7.254, 1.849, 15.711], [5.364, 0.727, 16.69], [5.656, 7.111, 12.469], [0.814, 1.743, 14.146], [7.361, 10.453, 13.065]]}, "structure_after_r2SCAN": {"cell_angstrom": [10.5, 10.5, 28.0], "elements": "O O O O Si O O Si O Si O Si O O O O O Si Si O O Si Si Si O Si O O O Si O O O Si Si O O O Si O Si O O Si O Si O O Si O O O O O Si O O O O O O Si O Si Si O O O Si O O Si O O Hf O O O O O Hf O Hf Hf O O O Hf Hf O Hf Hf O O Hf Hf O O O O O O O O O Hf O O Hf Hf O O O O O O O Hf O O O Hf Hf Hf O Hf Hf O O O Hf O O O Hf O O O Hf O Hf O Hf O Ca O Ca O Sc O O O O Ca Sc Sc O Ca O O O Sc", "tags": "111010101100111010101010011111110101000001110000000000011001110011110001112212122212112122222111111122121221212212112121112111222212211221112122111111111111111111", "positions_angstrom": [[2.815, 5.337, 11.311], [8.945, 6.154, 9.259], [3.312, 5.838, 14.367], [5.884, 2.443, 5.36], [4.939, 2.126, 13.305], [0.564, 1.267, 5.275], [8.579, 10.042, 11.319], [8.22, 1.629, 8.16], [9.792, 4.196, 10.361], [4.103, 5.447, 10.292], [4.979, 0.571, 7.125], [3.121, 4.092, 7.543], [9.514, 7.606, 11.345], [1.325, 6.846, 9.588], [7.976, 5.538, 11.678], [8.508, 2.124, 5.12], [7.844, 8.414, 9.439], [9.2, 8.319, 5.737], [1.281, 8.341, 8.867], [8.0, 7.351, 5.131], [5.59, 0.94, 9.69], [5.835, 0.018, 8.378], [9.102, 8.873, 10.385], [1.862, 1.843, 8.637], [3.276, 1.653, 5.491], [4.118, 8.078, 8.786], [8.484, 2.028, 9.673], [3.544, 4.831, 8.932], [9.16, 1.134, 14.111], [9.358, 5.756, 10.831], [9.801, 2.036, 11.866], [0.329, 5.744, 11.836], [7.012, 6.582, 7.408], [10.494, 1.288, 13.133], [3.934, 6.487, 6.03], [2.789, 8.923, 9.17], [9.583, 1.3, 7.357], [5.411, 6.386, 5.335], [4.66, 1.943, 6.31], [0.157, 7.94, 5.088], [6.974, 6.236, 5.807], [6.561, 2.059, 13.349], [3.1, 1.631, 9.638], [9.824, 2.618, 10.367], [1.915, 0.639, 7.546], [9.534, 1.0, 5.753], [1.792, 3.168, 7.675], [2.84, 7.321, 5.17], [8.152, 7.243, 8.368], [7.395, 0.229, 7.972], [2.162, 9.77, 5.285], [4.149, 7.168, 7.471], [7.429, 4.682, 5.489], [3.195, 5.057, 6.255], [1.643, 8.293, 5.668], [4.402, 2.181, 11.762], [4.296, 7.073, 10.078], [9.048, 9.944, 5.486], [7.467, 2.858, 7.402], [6.746, 9.735, 14.009], [5.431, 4.941, 11.048], [4.25, 1.039, 10.618], [4.41, 3.12, 7.399], [1.981, 0.748, 5.9], [6.432, 5.736, 12.116], [0.596, 1.972, 9.612], [5.401, 9.012, 8.664], [4.308, 3.401, 14.056], [7.337, 3.072, 5.794], [9.196, 7.953, 7.34], [1.437, 8.235, 7.265], [1.606, 6.467, 11.151], [9.393, 7.725, 14.501], [1.372, 9.365, 18.927], [2.898, 1.254, 22.148], [1.145, 7.652, 22.573], [2.962, 1.134, 16.866], [2.901, 10.5, 20.564], [5.359, 6.944, 15.853], [6.399, 10.508, 20.561], [9.897, 1.255, 22.146], [6.398, 7.981, 20.762], [9.947, 10.011, 18.357], [6.398, 1.258, 22.145], [8.353, 1.327, 18.2], [0.498, 10.268, 12.903], [6.398, 2.731, 20.755], [5.219, 10.086, 15.228], [8.149, 9.094, 21.044], [8.149, 5.212, 22.518], [6.398, 6.507, 22.15], [1.15, 3.84, 21.046], [4.649, 5.211, 22.521], [2.047, 6.704, 17.046], [9.259, 6.129, 18.535], [3.193, 7.488, 15.412], [4.599, 3.745, 18.91], [6.564, 9.388, 16.812], [11.066, 1.254, 18.215], [3.292, 4.107, 16.683], [1.148, 5.21, 22.518], [9.899, 7.976, 20.752], [4.617, 6.198, 18.362], [8.151, 7.654, 22.572], [8.026, 9.36, 18.987], [8.149, 3.844, 21.044], [2.898, 7.973, 20.758], [8.21, 4.147, 18.868], [4.647, 9.092, 21.048], [9.897, 2.807, 18.194], [8.148, 10.462, 22.52], [1.147, 10.46, 22.515], [3.872, 9.064, 16.702], [2.898, 2.723, 20.757], [1.009, 4.17, 18.826], [6.076, 3.967, 16.627], [4.646, 7.653, 22.576], [6.25, 4.848, 18.42], [9.899, 2.726, 20.757], [10.348, 9.714, 16.432], [4.752, 1.128, 18.692], [2.75, 5.209, 18.198], [4.648, 3.844, 21.046], [4.449, 2.448, 17.186], [7.286, 6.604, 18.12], [3.123, 10.261, 18.347], [2.898, 6.504, 22.15], [6.398, 5.259, 20.563], [4.647, 2.403, 22.572], [4.649, 10.461, 22.522], [10.519, 7.663, 16.148], [8.147, 2.405, 22.57], [9.896, 10.504, 20.562], [10.513, 9.147, 9.495], [6.659, 10.773, 18.361], [9.899, 5.253, 20.56], [1.148, 2.401, 22.576], [9.773, 5.787, 16.762], [5.648, 7.811, 17.67], [4.782, 9.116, 18.981], [9.898, 6.506, 22.144], [9.932, 7.894, 18.142], [1.149, 9.089, 21.044], [2.9, 5.252, 20.565], [2.251, 4.083, 13.372], [4.303, 0.884, 14.102], [0.881, 1.211, 15.85], [6.414, 5.262, 13.678], [4.147, 8.36, 12.128], [2.073, 7.755, 12.001], [9.815, 2.882, 16.33], [4.096, 10.104, 11.313], [4.164, 8.686, 14.075], [7.175, 7.522, 14.265], [10.753, 8.356, 13.078], [4.988, 4.982, 15.066], [1.433, 8.063, 14.743], [7.781, 2.528, 15.422], [5.951, 1.296, 16.392], [5.941, 7.286, 12.22], [1.119, 2.215, 13.8], [7.739, 10.983, 12.844]]}, "run_times": ["melt and quench of 2 cells with the learned potential PET-MAD, 64 runs (162 atoms): 2,606 to 8,072 s each on 4 vCPUs (AMD EPYC, Intel Xeon).", "r²SCAN relaxation, 128 runs (162 atoms): 84 to 991 s each on 16 vCPUs (AMD EPYC, Intel Xeon).", "HSE06 single point, 4 runs (162 atoms): 425 to 813 s each on 16 vCPUs (AMD EPYC, Intel Xeon)."]}